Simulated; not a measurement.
{"formula": "C17H12Cl5N4Re", "space_group": "P-1", "property": "electric field gradients and quadrupole couplings", "method": {"name": "r²SCAN+rVV10", "program": "dft", "known_error": "In our tests on 74 crystals, 83 quadrupole couplings of various elements lay typically 10% from the measured ones, and within 25% four times in five, though small ones can be far off."}, "notes": ["The gradients are for atoms at rest. Vzz is the tensor's principal value of largest size. A coupling is the size of eQVzz/h, for the isotope's tabulated quadrupole moment Q (Stone, IAEA, INDC(NDS)-0833, 2021). A site's number counts its element's sites in the structure's order. The gradients are calculated with harder PAW data than usual, which can change the gradients at elements other than Re by about a tenth.", "Spin–orbit coupling is left out, which can move the gradients at and beside Re. In our tests it moved some heavy elements' by next to nothing, and Bi's in Bi₂Se₃ by over half.", "Our tests had no ²H, and no ¹⁴N in a molecule. Where water or a CH₃, NH₃ or NH₄ group turns, a measured coupling is an average, and can be far smaller."], "caution": "Some of these results are doubtful; see the notes after them.", "values": {"sites": {"Re": {"Vzz_1e21_V_per_m2": 21.0, "asymmetry": 0.17, "Vzz_axis": "at 88° to its shortest bond (to N)", "isotope": "187Re", "quadrupole_coupling_size_MHz": 984, "highest_NQR_line_MHz": 293}, "C1": {"Vzz_1e21_V_per_m2": 3.76, "asymmetry": 0.96}, "C2": {"Vzz_1e21_V_per_m2": 3.58, "asymmetry": 0.15}, "C3": {"Vzz_1e21_V_per_m2": -2.84, "asymmetry": 0.77}, "C4": {"Vzz_1e21_V_per_m2": 3.19, "asymmetry": 0.17}, "C5": {"Vzz_1e21_V_per_m2": 3.76, "asymmetry": 0.13}, "C6": {"Vzz_1e21_V_per_m2": -3.21, "asymmetry": 0.14}, "C7": {"Vzz_1e21_V_per_m2": 3.53, "asymmetry": 0.31}, "C8": {"Vzz_1e21_V_per_m2": -4.13, "asymmetry": 0.23}, "C9": {"Vzz_1e21_V_per_m2": 4.74, "asymmetry": 0.02}, "C10": {"Vzz_1e21_V_per_m2": 3.86, "asymmetry": 0.26}, "C11": {"Vzz_1e21_V_per_m2": 3.7, "asymmetry": 0.21}, "C12": {"Vzz_1e21_V_per_m2": 3.33, "asymmetry": 0.21}, "C13": {"Vzz_1e21_V_per_m2": 3.24, "asymmetry": 0.19}, "C14": {"Vzz_1e21_V_per_m2": -2.68, "asymmetry": 0.36}, "C15": {"Vzz_1e21_V_per_m2": 3.16, "asymmetry": 0.22}, "C16": {"Vzz_1e21_V_per_m2": -4.22, "asymmetry": 0.11}, "C17": {"Vzz_1e21_V_per_m2": 3.69, "asymmetry": 0.23}, "N1": {"Vzz_1e21_V_per_m2": -8.92, "asymmetry": 0.48, "isotope": "14N", "quadrupole_coupling_size_MHz": 4.41, "highest_NQR_line_MHz": 3.83}, "N2": {"Vzz_1e21_V_per_m2": -3.69, "asymmetry": 0.56, "isotope": "14N", "quadrupole_coupling_size_MHz": 1.82, "highest_NQR_line_MHz": 1.62}, "N3": {"Vzz_1e21_V_per_m2": -3.08, "asymmetry": 0.89, "isotope": "14N", "quadrupole_coupling_size_MHz": 1.52, "highest_NQR_line_MHz": 1.48}, "N4": {"Vzz_1e21_V_per_m2": 2.16, "asymmetry": 0.7, "isotope": "14N", "quadrupole_coupling_size_MHz": 1.07, "highest_NQR_line_MHz": 0.989}, "H1": {"Vzz_1e21_V_per_m2": 2.81, "asymmetry": 0.07, "isotope": "2H", "quadrupole_coupling_size_MHz": 0.194, "highest_NQR_line_MHz": 0.149}, "H2": {"Vzz_1e21_V_per_m2": 2.7, "asymmetry": 0.07, "isotope": "2H", "quadrupole_coupling_size_MHz": 0.186, "highest_NQR_line_MHz": 0.143}, "H3": {"Vzz_1e21_V_per_m2": 2.89, "asymmetry": 0.07, "isotope": "2H", "quadrupole_coupling_size_MHz": 0.2, "highest_NQR_line_MHz": 0.153}, "H4": {"Vzz_1e21_V_per_m2": 2.74, "asymmetry": 0.06, "isotope": "2H", "quadrupole_coupling_size_MHz": 0.189, "highest_NQR_line_MHz": 0.145}, "H5": {"Vzz_1e21_V_per_m2": 2.75, "asymmetry": 0.06, "isotope": "2H", "quadrupole_coupling_size_MHz": 0.19, "highest_NQR_line_MHz": 0.145}, "H6": {"Vzz_1e21_V_per_m2": 2.72, "asymmetry": 0.05, "isotope": "2H", "quadrupole_coupling_size_MHz": 0.188, "highest_NQR_line_MHz": 0.143}, "H7": {"Vzz_1e21_V_per_m2": 2.78, "asymmetry": 0.06, "isotope": "2H", "quadrupole_coupling_size_MHz": 0.192, "highest_NQR_line_MHz": 0.146}, "H8": {"Vzz_1e21_V_per_m2": 2.73, "asymmetry": 0.04, "isotope": "2H", "quadrupole_coupling_size_MHz": 0.189, "highest_NQR_line_MHz": 0.143}, "H9": {"Vzz_1e21_V_per_m2": 2.84, "asymmetry": 0.07, "isotope": "2H", "quadrupole_coupling_size_MHz": 0.196, "highest_NQR_line_MHz": 0.151}, "H10": {"Vzz_1e21_V_per_m2": 2.7, "asymmetry": 0.05, "isotope": "2H", "quadrupole_coupling_size_MHz": 0.187, "highest_NQR_line_MHz": 0.143}, "H11": {"Vzz_1e21_V_per_m2": 2.83, "asymmetry": 0.06, "isotope": "2H", "quadrupole_coupling_size_MHz": 0.195, "highest_NQR_line_MHz": 0.149}, "H12": {"Vzz_1e21_V_per_m2": 2.75, "asymmetry": 0.07, "isotope": "2H", "quadrupole_coupling_size_MHz": 0.19, "highest_NQR_line_MHz": 0.146}, "Cl1": {"Vzz_1e21_V_per_m2": 19.1, "asymmetry": 0.1, "isotope": "35Cl", "quadrupole_coupling_size_MHz": 37.8, "highest_NQR_line_MHz": 18.9}, "Cl2": {"Vzz_1e21_V_per_m2": 34.7, "asymmetry": 0.15, "isotope": "35Cl", "quadrupole_coupling_size_MHz": 68.5, "highest_NQR_line_MHz": 34.4}, "Cl3": {"Vzz_1e21_V_per_m2": 15.6, "asymmetry": 0.32, "isotope": "35Cl", "quadrupole_coupling_size_MHz": 30.7, "highest_NQR_line_MHz": 15.6}, "Cl4": {"Vzz_1e21_V_per_m2": 17.9, "asymmetry": 0.36, "isotope": "35Cl", "quadrupole_coupling_size_MHz": 35.4, "highest_NQR_line_MHz": 18.1}, "Cl5": {"Vzz_1e21_V_per_m2": 34.6, "asymmetry": 0.21, "isotope": "35Cl", "quadrupole_coupling_size_MHz": 68.3, "highest_NQR_line_MHz": 34.4}}}, "structure": {"cell": {"a": 9.565, "b": 10.708, "c": 11.148, "alpha": 64.75, "beta": 71.3, "gamma": 86.86}, "sites": [["Re", "2i", 0.2245, 0.3489, 0.2588], ["C", "2i", 0.0132, 0.8803, 0.6885], ["C", "2i", 0.0326, 0.731, 0.1636], ["C", "2i", 0.0591, 0.65, 0.7966], ["C", "2i", 0.069, 0.8699, 0.1221], ["C", "2i", 0.1455, 0.9256, 0.6884], ["C", "2i", 0.1435, 0.6475, 0.1362], ["C", "2i", 0.1919, 0.6895, 0.804], ["C", "2i", 0.2163, 0.9248, 0.0508], ["C", "2i", 0.236, 0.8287, 0.7479], ["C", "2i", 0.2725, 0.6068, 0.3924], ["C", "2i", 0.2902, 0.7037, 0.063], ["C", "2i", 0.3178, 0.6995, 0.4318], ["C", "2i", 0.3272, 0.8431, 0.0195], ["C", "2i", 0.3785, 0.5377, 0.3286], ["C", "2i", 0.4262, 0.3481, 0.6514], ["C", "2i", 0.4682, 0.7216, 0.4089], ["C", "2i", 0.4704, 0.4401, 0.6919], ["N", "2i", 0.0183, 0.5142, 0.8404], ["N", "2i", 0.0311, 0.2556, 0.2573], ["N", "2i", 0.1034, 0.504, 0.1811], ["N", "2i", 0.3344, 0.4518, 0.2843], ["H", "2i", -0.0156, 0.9352, 0.1456], ["H", "2i", 0.0611, 0.0479, 0.3548], ["H", "2i", 0.0809, 0.3143, 0.7809], ["H", "2i", 0.1763, 0.036, 0.6411], ["H", "2i", 0.1563, 0.5883, 0.4087], ["H", "2i", 0.2557, 0.609, 0.8535], ["H", "2i", 0.2373, 0.755, 0.4785], ["H", "2i", 0.3402, 0.8623, 0.749], ["H", "2i", 0.3109, 0.3302, 0.6643], ["H", "2i", 0.3758, 0.6406, 0.0363], ["H", "2i", 0.3904, 0.4951, 0.7391], ["H", "2i", 0.4412, 0.8872, 0.9614], ["Cl", "2i", 0.0755, 0.2702, 0.5019], ["Cl", "2i", 0.2614, 0.0978, 0.0021], ["Cl", "2i", 0.3227, 0.1331, 0.3197], ["Cl", "2i", 0.3456, 0.3841, 0.0253], ["Cl", "2i", 0.4735, 0.1661, 0.5392]], "relaxed_in": "r²SCAN+rVV10", "starting_structure": "a measured one from the Crystallography Open Database"}, "ground_state": {"method": "r²SCAN+rVV10", "program": "dft", "energy_above_hull_meV_per_atom": 301, "magnetic_order": "none"}, "notes_on_the_results": {"notes": ["By Löwdin's projections, Re's d orbitals hold 5.22 electrons, and dxy + dx²−y² − (dxz + dyz)/2 − dz² is −0.25, with z along the axis of Vzz. These counts move charge from anions to cations, so they compare only between sites with like neighbours, and to about 0.03 electron. A positive imbalance makes Vzz more positive, but uneven p orbitals, which aren't counted, often outweigh it.", "Where the asymmetry is near 1, Vzz's sign and axis say little.", "The remaining notes are on the crystal's structure and ground state.", "Its volume ends 5% smaller than in the measured structure from which it began. The calculation leaves out thermal and zero-point expansion.", "In our tests on crystals of molecules, so narrow a gap in r²SCAN+rVV10 was typically 25 to 40% narrower than HSE06's."]}, "run_times": {"this_property": ["r²SCAN+rVV10 single point with electric field gradients (78 atoms, 48 k-points, 800 eV cutoff): 4.7 min on 16 vCPUs (Intel Xeon).", "r²SCAN+rVV10 single point (78 atoms, 48 k-points): 2.6 min on 16 vCPUs (Intel Xeon).", "Together these used 1.9 vCPU-hours."]}}